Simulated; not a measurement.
{"formula": "CoCr2O4", "space_group": "Fd-3m", "property": "relaxed structure and ground state", "method": {"name": "PBE+D3", "program": "dft", "in_general": "The crystal is relaxed with density functional theory in a plane-wave PAW code, using PBE+D3, with spin. That is PBE, a GGA functional, with the D3(BJ) correction for dispersion forces. DFT starts from a learned potential's guess (PET-MAD or PET-OMat) where that lies near the starting structure, and from the starting structure too where the guess goes far. A few collinear magnetic orders are tried wherever a moment survives, and the relaxation keeps the starting symmetry unless such an order lowers it. All this is at 0 K, for perfectly ordered crystals, without zero-point energy, spin–orbit coupling or a Hubbard U."}, "caution": "Some of these results are doubtful; see the notes after them.", "structure": {"origin_choice": 2, "cell": {"a": 8.291}, "sites": [["Co", "8a", 0.125, 0.125, 0.125], ["Cr", "16d", 0.5, 0.5, 0.5], ["O", "32e", 0.2606, 0.2606, 0.2606]], "relaxed_in": "PBE+D3", "starting_structure": "a measured one from the Crystallography Open Database", "before_relaxation": {"space_group": "Fd-3m", "origin_choice": 2, "cell": {"a": 8.335}, "sites": [["Co", "8a", 0.125, 0.125, 0.125], ["Cr", "16d", 0.5, 0.5, 0.5], ["O", "32e", 0.261, 0.261, 0.261]]}}, "values": {"volume_Å3_per_atom": 10.18, "density_g_per_cm3": 5.29, "formation_energy_eV_per_atom": -1.662, "band_gap_eV": 0.52, "least_direct_gap_eV": 0.57, "magnetic_order": "ferrimagnetic", "net_spin_moment_μB_per_formula_unit": 0.0, "largest_atomic_spin_moment_μB": 2.3}, "measured": ["Measured at an unlisted temperature: a = 8.335 Å (Polyhedron, 1986; COD 9013147). The relaxed volume is 1.6% smaller. In the measured cell, the relaxed fractional coordinates put every atom within 0.01 Å of its measured place."], "notes_on_the_results": {"notes": ["Relaxed CoCr₂O₄: space group Fd-3m, 14 atoms in the primitive cell, 10.18 Å³ per atom, 5.29 g/cm³", "Neighbours: Co has 4 O at 1.95 Å [CoO₄ tetrahedron]. Cr has 6 O at 1.99 Å [CrO₆ octahedron, angles 85 to 95°]. O has 1 Co at 1.95 Å and 3 Cr at 1.99 Å. The shortest Cr–Cr distance is 2.93 Å, Co–Cr 3.44 Å and Co–Co 3.59 Å.", "Formation energy: −1.662 eV per atom, from ferromagnetic hcp Co (space group P6_3/mmc), antiferromagnetic bcc Cr (space group Im-3m) and O₂ molecules.", "D3's coefficients for Co aren't steady in this crystal. As its lengths go from 85% to 102%, their change moves D3's energy by 17.0 meV per atom, by the program s-dftd3. In our tests of HSE06+D3, crystals in which it moved by over 8 meV per atom typically came out 2% larger in volume than in r²SCAN+rVV10, and others 3% smaller. So this cell and its energy may be false.", "Magnetism: ferrimagnetic, with no net moment. Spins are opposed in half of the Cr–Cr pairs at 2.93 Å and in 3/4 of the Co–Cr pairs at 3.44 Å. The moments within atomic spheres, whose radii are about 0.4 of each atom's shortest bond and so grow with it, are Co 2.22; Cr 2.30 and −2.27; O 0.06 μB.", "This is the lowest state found from 11 collinear starts. On the structure relaxed from parallel spins, rougher runs with fewer k-points give the states these energies in meV per Co or Cr atom, by the share of pairs that are opposed: Co opposed to Cr (none of Cr–Cr at 2.95 Å, all of Co–Cr at 3.46 Å and none of Co–Co at 3.62 Å), −148; this order (half of Cr–Cr at 2.95 Å, 3/4 of Co–Cr at 3.46 Å and none of Co–Co at 3.62 Å), −145; 2/3 of Cr–Cr at 2.95 Å, half of Co–Cr at 3.46 Å and all of Co–Co at 3.62 Å, −126; parallel, 0. With each relaxed and with the full k-points, this state lies 158 meV per Co or Cr atom below parallel spins. The order that is lowest in the list ends 4.7 meV per Co or Cr atom above this one. The list leaves out further states, from −125 up.", "This order strains the crystal by up to 1.7% and shifts atoms by up to 0.01 Å, which is averaged out in the structure above.", "Band gap (PBE+D3): 0.52 eV, indirect, from a point near k = (0.78, 0.41, 0.11) to X. Both edges belong to the spin of the negative moments. The least direct gap within one spin is 0.57 eV, at X. Here k is in the reciprocal axes of the conventional cell."], "on_the_method": {"caveats": ["D3's coefficients for Co aren't steady in this crystal. As its lengths go from 85% to 102%, their change moves D3's energy by 17.0 meV per atom, by the program s-dftd3. In our tests of HSE06+D3, crystals in which it moved by over 8 meV per atom typically came out 2% larger in volume than in r²SCAN+rVV10, and others 3% smaller. So this cell and its energy may be false.", "D3's coefficients change steeply with this crystal's size, which may have given it a false cell, energy, modulus or magnetic order."]}}, "run_times": {"this_calculation": ["PBE+D3 single point, 21 runs: from 4 s (14 atoms, 4×4×4 k-mesh, spin-polarised) to 85 s (28 atoms, 54 k-points, spin-polarised, light settings) on 4 vCPUs, summing to 6.3 min.", "PBE+D3 relaxation, 3 runs (14 atoms, 5×5×5 k-mesh, spin-polarised, 5 steps): 30 to 43 s each on 4 vCPUs (AMD EPYC), summing to 1.7 min.", "PBE+D3 relaxation (28 atoms, 64 k-points, spin-polarised, 7 steps): 2.5 min on 16 vCPUs (AMD EPYC).", "PBE+D3 single point with band energies (14 atoms, 7×7×7 k-mesh, bands at 105 k-points, spin-polarised): 19 s on 16 vCPUs (Intel Xeon).", "PBE+D3 single point with band energies (14 atoms, 7×7×7 k-mesh, bands at 39 k-points, spin-polarised): 55 s on 4 vCPUs (AMD EPYC).", "s-dftd3, D3 dispersion energies at several volumes (14 atoms): 1 s on 4 vCPUs (AMD EPYC).", "Together these used 80 vCPU-minutes."]}}